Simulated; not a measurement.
{"formula": "Y11Ni4Al9", "space_group": "Cmmm", "property": "electric field gradients and quadrupole couplings", "method": {"name": "r²SCAN", "program": "our DFT code", "known_error": "In our tests on 74 crystals, 83 quadrupole couplings of various elements lay typically 10% from the measured ones, and within 25% four times in five, though small ones can be far off."}, "notes": ["The gradients are for atoms at rest. Vzz is the tensor's principal value of largest size. A coupling is the size of eQVzz/h, for the isotope's tabulated quadrupole moment Q (Stone, IAEA, INDC(NDS)-0833, 2021). A site's number counts its element's sites in the structure's order.", "The gradient at Ni is less sure than the known error says. In our repeats of gradients over 0.3 × 10²¹ V/m² that passed our other checks, our DFT code's and VASP's sizes differed by over a quarter at 17 of 48 sites of Ni and 12 of 44 of Ir, against 4% of all others."], "caution": "Some of these results are doubtful; see the notes after them.", "structure": {"cell": {"a": 13.93, "b": 20.941, "c": 3.552}, "sites": [["Y", "2a", 0, 0, 0], ["Y", "4g", 0.3105, 0, 0], ["Y", "4i", 0, 0.1638, 0], ["Y", "4i", 0, 0.3743, 0], ["Y", "8p", 0.2422, 0.1712, 0], ["Ni", "8q", 0.1555, 0.3977, 0.5], ["Al", "2c", 0.5, 0, 0.5], ["Al", "8q", 0.1001, 0.2682, 0.5], ["Al", "8q", 0.1516, 0.0683, 0.5]], "relaxed_in": "r²SCAN", "starting_structure": "a calculated one from the Alexandria database"}, "values": {"sites": {"Y1": {"Vzz_1e21_V_per_m2": 5.75, "asymmetry": 0.67}, "Y2": {"Vzz_1e21_V_per_m2": 4.32, "asymmetry": 0.27}, "Y3": {"Vzz_1e21_V_per_m2": 2.92, "asymmetry": 0.24}, "Y4": {"Vzz_1e21_V_per_m2": 4.55, "asymmetry": 0.17}, "Y5": {"Vzz_1e21_V_per_m2": 3.5, "asymmetry": 0.81}, "Ni": {"Vzz_1e21_V_per_m2": 7.36, "asymmetry": 0.61, "isotope": "61Ni", "quadrupole_coupling_size_MHz": 28.8, "highest_NQR_line_MHz": 15.3}, "Al1": {"Vzz_1e21_V_per_m2": 1.28, "asymmetry": 0.11, "Vzz_axis": "along c", "isotope": "27Al", "quadrupole_coupling_size_MHz": 4.54, "highest_NQR_line_MHz": 1.36}, "Al2": {"Vzz_1e21_V_per_m2": 1.76, "asymmetry": 0.47, "Vzz_axis": "along c", "isotope": "27Al", "quadrupole_coupling_size_MHz": 6.23, "highest_NQR_line_MHz": 1.8}, "Al3": {"Vzz_1e21_V_per_m2": -1.52, "asymmetry": 0.97, "isotope": "27Al", "quadrupole_coupling_size_MHz": 5.4, "highest_NQR_line_MHz": 1.43}}}, "ground_state": {"method": "r²SCAN", "program": "our DFT code", "energy_above_hull_meV_per_atom": 7, "magnetic_order": "none"}, "notes_on_the_results": {"notes": ["By Löwdin's projections, Al1's p orbital along the axis of Vzz holds 0.74 electrons, and the two across it 0.91 each on average; Al2's p orbital along the axis of Vzz holds 0.74 electrons, and the two across it 0.85 each on average; Al3's p orbital along the axis of Vzz holds 0.87 electrons, and the two across it 0.77 each on average. These counts move charge from anions to cations, so they compare only between sites with like neighbours, and to about 0.03 electron. In our tests an imbalance of under 0.2 electron followed the gradient poorly.", "At Y1, Y2, Y3, Y4, Y5 and Ni, a coarser mesh of k-points may change the gradient by up to a quarter, or by 0.04 × 10²¹ V/m² where it is small.", "Where the asymmetry is near 1, Vzz's sign and axis say little."]}, "run_times": {"this_property": ["Our DFT code, r²SCAN single point with electric field gradients, 2 runs (24 atoms): 15 s (168 k-points) and 30 s (360 k-points) on 16 vCPUs (AMD EPYC).", "Our DFT code, r²SCAN single point (24 atoms, 168 k-points): 23 s on 16 vCPUs (AMD EPYC).", "Together these used 18 vCPU-minutes."]}}